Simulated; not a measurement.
{"formula": "Sc2Zn4Al3", "space_group": "Cmce", "property": "orbital make-up of the electronic states", "method": {"name": "r²SCAN, with Löwdin's projections of the states", "program": "our DFT code", "known_error": "In our tests on 61 crystals, our DFT code and VASP agreed within 0.05 eV on a centre and 1 point on a share nine times in ten, but another choice of orbitals often changes a share by 10 to 60% of itself, and typically moves a centre by 0.1 eV, or by 0.3 for an early metal's d and 0.7 for a metal's p."}, "notes": ["Our DFT code projects the states on free atoms' orbitals, made orthogonal by Löwdin's method, and our own script averages over energy, so counts and shares are approximate.", "A shell's centre is the mean energy of the middle 80% of its filled states, over all its element's atoms, and its marks are the means around their 10% and 90% points. Its count includes its share of the bonds, so a formally empty shell has one too.", "In our tests against measurement (in arXiv:1505.05245 and arXiv:2007.11150), r²SCAN put the d states of Zn and Cd 1.6 to 3.2 eV too high.", "Energies are from the Fermi level, and states are counted down to −17 eV. A shell may have gaps between its marks, so its centre is a mean and needn't be a level. Weight in a distant band can pull a mark far out, and the centre too.", "Densities of states are of both spins, and are converged to about 5%, except beside narrow peaks and in dips. Those at the Fermi level are averaged over about 0.1 eV, so beside a steep edge they take in its tail.", "The rest of the states lies in shells that aren't named, such as most elements' outer s, or in no orbital, as between the atoms. Most metals' empty p shells aren't projected on, so their neighbours' counts and shares take in part of that weight.", "The d shell of Sc is wide enough to take in part of the neighbours' states, so its weight in the filled states and at the Fermi level can be too high."], "structure": {"cell": {"a": 5.51, "b": 15.069, "c": 7.295}, "sites": [["Sc", "8f", 0, 0.0984, 0.3927], ["Zn", "8e", 0.25, 0.4306, 0.25], ["Zn", "8f", 0, 0.1677, 0.0134], ["Al", "4a", 0, 0, 0], ["Al", "8e", 0.25, 0.2598, 0.25]], "relaxed_in": "r²SCAN", "starting_structure": "a calculated one from the Alexandria database"}, "values": {"filled_shells": {"Sc 3d": {"electrons_per_atom": 2.0, "centre_eV": -1.56, "lower_mark_eV": -5.3, "upper_mark_eV": -0.2}, "Zn 3d": {"electrons_per_atom": 9.9, "centre_eV": -7.79, "lower_mark_eV": -8.2, "upper_mark_eV": -7.4}, "Al 3p": {"electrons_per_atom": 3.0, "centre_eV": -3.43, "lower_mark_eV": -7.6, "upper_mark_eV": -0.8}}, "states_at_the_fermi_level_per_eV_per_atom": 0.59, "mean_states_per_eV_per_atom_in_ranges_from_the_fermi_level": {"−1.5 to 0 eV": 0.45, "−0.3 to 0 eV": 0.49, "0 to 0.3 eV": 0.62, "0 to 1.5 eV": 0.39}, "shares_at_the_fermi_level_percent": {"Sc 3d": 58, "Al 3p": 17, "Zn 3d": 1, "the rest": 24}, "states_at_the_fermi_level_per_eV_per_atom_of_its_element": {"Sc 3d": 1.53, "Zn 3d": 0.017, "Al 3p": 0.3}}, "ground_state": {"method": "r²SCAN", "program": "our DFT code", "energy_above_hull_meV_per_atom": 81, "magnetic_order": "none"}, "notes_on_the_results": {"notes": ["Within 1.5 eV of the Fermi level the density of states, per eV and atom and averaged over about 0.1 eV, is highest (0.64) at +0.15 eV. It stays above half of that from −2.93 to +0.47 eV, which reaches beyond those 1.5 eV. Within 1.5 eV of the Fermi level it is lowest (0.19) at +0.85 eV."]}, "run_times": {"this_property": ["Our DFT code, r²SCAN single point with density of states (18 atoms, 245 k-points, 1,521-point k-mesh for the density of states): 37 s on 16 vCPUs (AMD EPYC)."]}}